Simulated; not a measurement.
{"formula": "Th2PuSe3", "space_group": "P-3m1", "property": "plasma frequency and Fermi velocity", "method": {"name": "r²SCAN+rVV10", "program": "The DFT code and BoltzTraP2 26.3.1", "known_error": "In our tests on 28 metals, its plasma frequencies missed the measured ones by 13% in the median and were mostly too high, most of all in the magnets Fe and FeSn, at 1.7 and 2.6 times the measured."}, "notes": ["BoltzTraP2 interpolated the bands from 4508 irreducible k-points. The sums over the Fermi surface are at 300 K, without spin–orbit coupling, averaged over magnetic domains. The plasma frequency is Drude's, unscreened. All electrons are taken to have one mean free path λ, which isn't calculated. Correlations that make electrons heavier are left out.", "In reality an actinide's 5f bands are much changed by spin–orbit coupling and by correlation, which are left out, so these figures are only a rough guide wherever those bands reach the Fermi level.", "These are the figures of the magnetic order that is given, and can change much with that order.", "The remaining notes are on the crystal's structure and ground state.", "A partly filled 5f shell has several states in r²SCAN, and a calculation can end in one that is up to 0.1 eV per atom above the lowest, with another gap and another ranking of the magnetic orders. In our tests, r²SCAN's volumes for metals with moments on plutonium ran from 6% too small to 10% too large.", "The ground state's moments on plutonium are the spins alone, without the orbital moments that spin–orbit coupling brings. The real moments on plutonium, and their order, may be quite different, and in many such metals they vanish.", "DFT can miss strong correlation in the 5f bands of plutonium, so the real states at the Fermi level may be quite different.", "r²SCAN+rVV10 can give a metal moments that are too large, or that the real one lacks, and can choose the wrong order."], "caution": "The crystal's structure or ground state is in some doubt; see the notes after the results.", "values": {"plasma_frequency_eV": 2.7, "rms_fermi_velocity_1e5_m_per_s": 3.25, "resistivity_times_mean_free_path_1e-16_ohm_m2": 24.1, "lowest_plasma_frequency_eV": 2.35, "highest_plasma_frequency_eV": 2.86, "resistivity_times_mean_free_path_along_best_axis_1e-16_ohm_m2": 23.4, "resistivity_times_mean_free_path_along_worst_axis_1e-16_ohm_m2": 25.9}, "structure": {"cell": {"a": 4.186, "c": 10.188}, "sites": [["Th", "2d", "1/3", "2/3", 0.3336], ["Pu", "1a", 0, 0, 0], ["Se", "1b", 0, 0, 0.5], ["Se", "2d", "1/3", "2/3", 0.8376]], "relaxed_in": "r²SCAN+rVV10", "starting_structure": "a guess, made by putting other elements into another crystal's structure, and relaxing or resizing it with learned potentials"}, "ground_state": {"method": "r²SCAN+rVV10", "program": "dft", "energy_above_hull_meV_per_atom": 8, "magnetic_order": "antiferromagnetic"}, "notes_on_the_results": {"notes": ["The plasma frequency is 2.86 eV in the ab plane and 2.35 along c, with a root mean square of 2.70. On their own k-mesh, these sums have 0.68 states per eV and atom at the Fermi level.", "The resistivity times λ is 23.4 × 10⁻¹⁶ Ω m² in the ab plane and 25.9 along c, with a harmonic mean of 24.1.", "The remaining notes are on the crystal's structure and ground state.", "A distortion to a lower symmetry strains the crystal by up to 1.0%, which is averaged out in the structure that is given."]}, "run_times": {"this_property": ["r²SCAN+rVV10 single point with band energies, 16 runs (12 atoms, 288 k-points, spin-polarised): from 54 s (bands at 214 k-points) to 13 min (bands at 752 k-points) on 16 vCPUs, summing to 55 min.", "BoltzTraP2, band interpolation and Boltzmann transport, 4 runs (12 atoms, 16 bands): from 4 s (64 irreducible k-points) to 15 s (1,700 irreducible k-points) on 4 vCPUs (AMD EPYC), summing to 29 s.", "BoltzTraP2, band interpolation and Boltzmann transport (12 atoms, 16 bands, 4,508 irreducible k-points): 64 s on 32 vCPUs (AMD EPYC).", "Together these used 15 vCPU-hours."]}}